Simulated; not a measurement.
{"formula": "GdI2Cl", "space_group": "C2/m", "property": "altermagnetism and spin splitting", "method": {"name": "r²SCAN+rVV10", "program": "dft", "known_error": "Its classing of a given order agreed with a second analysis for all 137 antiferromagnets in our tests, so it is as sure as the calculated order and structure."}, "notes": ["The values leave out spin–orbit coupling.", "The remaining notes are on the crystal's structure and ground state.", "The gap of a halide in r²SCAN+rVV10 is typically 25 to 35% too narrow, by our tests.", "With spin–orbit coupling a gap in r²SCAN+rVV10 is usually too narrow, so it needn't be nearer the real one than the gap without.", "r²SCAN+rVV10 can choose the wrong magnetic order, or give one to a crystal that really has none."], "structure": {"cell": {"a": 7.574, "b": 12.484, "c": 7.29, "beta": 108.85}, "sites": [["Gd", "4g", 0, 0.1612, 0], ["I", "8j", 0.2492, 0.168, 0.745], ["Cl", "4i", 0.1926, 0, 0.2158]], "relaxed_in": "r²SCAN+rVV10", "starting_structure": "a calculated one, made by putting other elements into a structure from the Materials Project or the Crystallography Open Database and relaxing it with the learned potential PET-OMat"}, "values": {"is_altermagnet": false, "largest_spin_moment_within_a_sphere_μB": 6.95}, "ground_state": {"method": "r²SCAN+rVV10", "program": "dft", "energy_above_hull_meV_per_atom": 38, "magnetic_order": "antiferromagnetic"}, "notes_on_the_results": {"notes": ["In the calculated order, spins are opposed in all of the Gd–Gd pairs at 4.02 Å and in all at 4.39 Å. The real crystal's pattern can be another.", "It isn't an altermagnet, since an inversion takes one spin's atoms to the other's, which makes the two spins' bands the same at every k-point. None of the orders that were searched is one."]}}